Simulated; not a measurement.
{"formula": "SrZn2Sb2", "space_group": "P-3m1", "property": "doping limits", "method": {"name": "r²SCAN+rVV10 supercells of the charged native defects, at one k-point, corrected for their size, and set against HSE06's band edges", "program": "VASP 6.6.1, with our DFT code for the band edges and the permittivity, and pydefect 0.10.1 for the correction", "known_error": "Where two crystals' limits differed by 0.75 eV or more, the one with the lower value had reached the higher measured carrier density in 26 of 26 p-type pairs, mostly against three oxides, and 36 of 47 n-type ones, and in wide gaps the limits can be too hopeful by 0.7 eV or more."}, "notes": ["A limit is the Fermi level at which the first of these native defects costs nothing, and says nothing of whether a dopant dissolves or is shallow."], "caution": "The crystal's structure or ground state is in some doubt; see the notes after the results.", "structure": {"cell": {"a": 4.486, "c": 7.684}, "sites": [["Sr", "1a", 0, 0, 0], ["Zn", "2d", "1/3", "2/3", 0.3669], ["Sb", "2d", "1/3", "2/3", 0.729]], "relaxed_in": "r²SCAN+rVV10", "starting_structure": "a measured one from the Crystallography Open Database"}, "values": {"host_band_gap_eV": 0.38, "p_type_limit_above_valence_band_eV": -1.07, "n_type_limit_below_conduction_band_eV": -0.19, "growth_for_these_limits": "the best for each doping"}, "ground_state": {"method": "r²SCAN+rVV10", "program": "our DFT code", "energy_above_hull_meV_per_atom": 0, "magnetic_order": "none"}, "notes_on_the_results": {"notes": ["The limits are from vacancies of Sr, Zn and Sb; interstitial Sr, Zn and Sb; the antisites Sb on Sr, Sb on Zn, Sr on Sb and Zn on Sb. Net charges are in brackets, with any spin. With its electrons paired, each is taken at its usual charges, or, if it has none, at growing charges of both signs, up to one that is too great for it, and beyond 4 only as far as its ions' full charges lead. Unpaired electrons are tried where one of those states has a level for them. A listed state needn't be the defect's stable one anywhere in the gap, and at a high charge may include carriers that the host traps beside it. The supercell has 50 atoms, and its images lie 10.9 Å apart. There, at one mean-value k-point, away from Γ, VASP relaxed 71 defect structures with PBEsol, and then, with r²SCAN+rVV10, each defect's best at each charge that it held. A relaxation stops, often at its first step in the second functional, once it is predicted to gain under 4 meV more in the first or 8 meV in the second, and that gain is counted. One that runs out of steps may have up to 50 meV left. The size correction (after Kumagai and Oba) uses a static permittivity of 18 to 21 by axis, from our DFT code's perturbation theory with r²SCAN. That functional gives this crystal next to no gap, so the permittivity is a rough one, from a coarse k-mesh that avoids the points of high symmetry.", "Aligned by the mean electrostatic potential, HSE06's valence-band top lies 0.15 eV below r²SCAN+rVV10's, and its conduction-band bottom 0.25 eV above r²SCAN+rVV10's, whose bands overlap by 0.02 eV with the supercell's settings. Since its bands meet or nearly do, r²SCAN+rVV10's edges needn't be the same states as HSE06's, so whatever rests on them is rough. Spin–orbit coupling is left out, and may narrow that gap by up to a few tenths of an eV. The chemical potentials are bounded by the crystal's competing phases, calculated in our DFT code with r²SCAN+rVV10 at 0 K. Any lower form of its own formula is ignored.", "p-type limit: −1.07 eV, counted from the valence-band top into the gap, and so inside the band. Only with the Fermi level there would interstitial Sr (2+), interstitial Zn (2+) and Sb on Sr (+) cost nothing. This is in the growth that favours p-type doping most, with chemical potentials, counted from the elements at 0 K, of −2.64 eV for Sr, −0.14 eV for Zn and −0.02 eV for Sb.", "In that growth, with the Fermi level at the valence-band top, the formation energies, in the order in which the donors would pin it, are 2.14 eV for interstitial Sr (2+), 2.14 eV for interstitial Zn (2+), 1.07 eV for Sb on Sr (+), 3.77 eV for Zn on Sb (3+), 2.97 eV for Zn on Sb (2+, spin 1/2), 1.56 eV for Sb on Zn (+), 4.71 eV for Sr on Sb (3+), 1.64 eV for interstitial Zn (+, spin 1/2), 2.20 eV for the Sb vacancy (+), 2.32 eV for Zn on Sb (+), 2.89 eV for interstitial Sb (+) and 4.63 eV for Sr on Sb (+). Where a defect costs more at a greater charge, by these energies it never takes that charge with the Fermi level in the gap. Interstitial Sr (2+) has 6 Zn at 3.03 Å, 6 Sb at 3.16 to 3.19 Å and 2 Sr at 3.88 Å.", "n-type limit: −0.19 eV, counted from the conduction-band bottom into the gap, and so inside the band. Only with the Fermi level there would the Sr vacancy (2−) and the Zn vacancy (2−) cost nothing. By HSE06's edges that is too near the edge to tell whether n-type doping is hindered. This is in the growth that favours n-type doping most, with chemical potentials, counted from the elements at 0 K, of −2.45 eV for Sr, −0.04 eV for Zn and −0.21 eV for Sb, in equilibrium with solid Sr₄Zn₅₁ from the Materials Project.", "In that growth, with the Fermi level at the conduction-band bottom, the formation energies, in the order in which the acceptors would pin it, are 0.39 eV for the Sr vacancy (2−), 0.39 eV for the Zn vacancy (2−), 2.50 eV for the Sb vacancy (3−), 2.96 eV for Zn on Sb (3−), 2.18 eV for Zn on Sb (2−, spin 1/2), 2.26 eV for the Sb vacancy (2−, spin 1/2), 1.99 eV for Zn on Sb (−), 3.03 eV for interstitial Sb (−) and 5.61 eV for Sr on Sb (−). Where a defect costs more at a greater charge, by these energies it never takes that charge with the Fermi level in the gap. Around the Sr vacancy (2−), its 6 nearest Sb (at first 3.32 Å away) move about 0.1 Å inwards, and its 6 nearest Zn (at first 3.83 Å away) move by under 0.05 Å on average.", "The Sb vacancy (3+), the Sb vacancy (2+), interstitial Sb (3+), interstitial Sb (2+), Sb on Sr (3+), Sb on Sr (2+), Sb on Zn (3+), Sb on Zn (2+), Sr on Sb (5+), Sr on Sb (4+), Zn on Sb (5+) and Zn on Sb (4+) are left out, since each doesn't hold that charge here, and takes electrons from the valence band or from distant atoms. The Sb vacancy (−), interstitial Sb (3−), interstitial Sb (2−), Sb on Sr (−), Sr on Sb (3−) and Sr on Sb (2−) are left out, since each doesn't hold that charge here, and gives electrons to the conduction band or to distant atoms. Whether a defect holds a charge was tested only in PBEsol or r²SCAN, so a state that is left out might be held with the Fermi level between r²SCAN's band edge and HSE06's. Both limits lie beyond r²SCAN's own band edges, so such a state could pin the Fermi level sooner. A hole or an electron in a wide orbital that is made of a band's own states is taken to move with that band's edge from r²SCAN to HSE06. The formation energies above include that change, which is 0.29 eV for interstitial Zn (2+), 0.59 eV for Zn on Sb (3+), 0.29 eV for Zn on Sb (2+, spin 1/2) and 0.50 eV for Zn on Sb (3−). Far inside a band, a charge state that wasn't calculated can form first. So may one that the defect doesn't hold at the band's edge. Such a limit can therefore be too hopeful, by up to about 1 eV.", "The remaining notes are on the crystal's structure and ground state.", "Learned potentials relaxed some other structures of this formula and put them higher, and DFT didn't calculate them, so one may still be lower.", "The ground state's bands, in r²SCAN+rVV10, touch or overlap only slightly, and that functional can close a real gap."]}, "run_times": {"this_property": ["Our DFT code, r²SCAN single point, 2 runs (5 atoms): 6 s (75 k-points) and 9 s (847 k-points) on 4 vCPUs (AMD EPYC).", "Our DFT code, r²SCAN single point with band energies, 2 runs (5 atoms, 375 k-points): 7 s (bands at 9 k-points) and 15 s (bands at 203 k-points) on 4 vCPUs (AMD EPYC).", "Our DFT code, r²SCAN single point with band energies (5 atoms, 375 k-points, bands at 679 k-points): 8 s on 16 vCPUs (AMD EPYC).", "Our DFT code, HSE06 single point with band energies, 4 runs (5 atoms, 144 k-points): from 32 s (bands at 1 k-point) to 52 s (bands at 4 k-points) on 16 vCPUs (AMD EPYC), summing to 3.0 min.", "Our DFT code, r²SCAN single point with band energies (5 atoms, 196 k-points, bands at 4 k-points): 6 s on 4 vCPUs (AMD EPYC).", "Our DFT code, r²SCAN DFPT permittivity and Born charges with their ground state (5 atoms, 75 k-points): 2.4 min on 4 vCPUs (AMD EPYC).", "Our DFT code, r²SCAN DFPT Γ-point phonons with their ground state (5 atoms, 75 k-points): 4.7 min on 4 vCPUs (AMD EPYC).", "pydefect, finite-size charge corrections, 94 runs: 2 to 4 s each on 4 vCPUs (AMD EPYC), summing to 3.6 min.", "Its runs, timed or not, include those on the perfect crystal, and any on an element, but not those behind its hull of competing phases."]}}